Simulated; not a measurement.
{"formula": "Sr4In3Ge", "space_group": "Pmm2", "property": "magnetic moments under pressure", "method": {"name": "r²SCAN, from cells of slightly less and more volume with the shape and atoms relaxed, at 0 K", "program": "dft", "known_error": "In our tests of r²SCAN on three strongly magnetic metals, the net moment's fall with pressure was within 12% of the measured one in two of them, but three times too small in YFe₂, and in 29 crystals whose d ln m/d ln V was 1 or more, another meta-GGA found no magnetic order in half, and typically differed by a factor of two in the rest."}, "caution": "The crystal's structure or ground state is in some doubt; see the notes after the results.", "values": {"log_moment_slope_with_log_volume": 0.34, "hydrostatic_bulk_modulus_GPa": 31.8}, "structure": {"cell": {"a": 4.679, "b": 4.73, "c": 12.388}, "sites": [["Sr", "1a", 0, 0, 0], ["Sr", "1b", 0, 0.5, 0.4899], ["Sr", "1c", 0.5, 0, 0.2658], ["Sr", "1d", 0.5, 0.5, 0.7905], ["In", "1a", 0, 0, 0.7106], ["In", "1b", 0, 0.5, 0.201], ["In", "1c", 0.5, 0, 0.5641], ["Ge", "1d", 0.5, 0.5, 0.0638]], "relaxed_in": "r²SCAN", "starting_structure": "a calculated one from the Alexandria database"}, "ground_state": {"method": "r²SCAN", "program": "dft", "energy_above_hull_meV_per_atom": 22, "magnetic_order": "antiferromagnetic"}, "notes_on_the_results": {"notes": ["With 2% less and more volume (steps of 0.02 in ln V), and the shape and atoms relaxed, in the same magnetic order, the pressure changes by +0.66 and −0.61 GPa, which is a bulk modulus of 31.8 GPa. Each 1% of volume changes a by 0.24%, b by 0.43% and c by 0.32%.", "The integral of the spin density's size, which is 0.13 μB per atom, changes by −0.73% when squeezed and by +0.65% when stretched, so d ln m/d ln V is 0.34.", "The remaining notes are on the crystal's structure and ground state.", "Only some starts reach its moments, and DFT often gives such a metal moments that the real one lacks, so this one's may not be real."]}, "run_times": {"this_property": ["r²SCAN relaxation in a fixed cell, 6 runs (16 atoms, 168 k-points, spin-polarised): from 50 s (1 step) to 96 s (4 steps) on 16 vCPUs (AMD EPYC), summing to 7.7 min."]}}